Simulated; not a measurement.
{"formula": "Zn2MnO4", "space_group": "P4_322", "property": "relaxed structure and formation energy", "method": {"name": "r²SCAN+U (U = 1.7 eV on Mn)", "program": "dft", "known_error": "On oxides and halides with a U in our tests, it missed measured formation enthalpies by 0.03 eV per atom and volumes by 1% on average. Its competing phases and elements may have used any of our builds. Put on one zero, their energies agreed within 0.13 meV per atom in nine of ten, but about one magnetic run in fifty ended in another state."}, "notes": ["A learned potential took the relaxation's first steps, and DFT finished it. No distortion of lower symmetry was looked for, except any that an order of spins or orbitals brings, so the crystal may be unstable against one.", "The hull is built from a list of measured and predicted phases of these elements, in the same method. Most of those were relaxed by a learned potential and then loosely by DFT, which in a few left the potential's cell as it was.", "The energies of the metals with a U, and of O₂, F₂ and Cl₂, each have a shift that is fitted to measured formation enthalpies.", "A label such as Zn1 counts that element's sites, in the structure's order.", "The formation energy is relative to hcp Zn, Mn's fitted energy and O₂'s fitted energy.", "Its gap is called direct or indirect in the zone of the magnetic cell, which is twice as large as the crystal's primitive cell and folds its bands.", "In our tests on oxides, the gap in r²SCAN with a U missed measured ones by 0.5 eV on average, and was about as often too wide as too narrow.", "r²SCAN+U can choose the wrong magnetic order, or give one to a crystal that really has none."], "structure": {"cell": {"a": 5.926, "c": 8.234}, "sites": [["Zn", "4a", 0, 0.2451, 0], ["Zn", "4c", 0.25, 0.25, 0.625], ["Mn", "4b", 0.5, 0.2523, 0], ["O", "8d", 0.0318, 0.271, 0.2522], ["O", "8d", 0.2686, 0.4833, 0.0185]], "relaxed_in": "r²SCAN+U (U = 1.7 eV on Mn)", "before_relaxation": {"source": "a guess, made by putting other elements into another crystal's structure, and relaxing or resizing it with learned potentials", "space_group": "P4_322", "cell": {"a": 5.917, "c": 8.249}, "sites": [["Zn", "4a", 0, 0.2482, 0], ["Zn", "4c", 0.2488, 0.2488, 0.625], ["Mn", "4b", 0.5, 0.2533, 0], ["O", "8d", 0.0332, 0.2716, 0.252], ["O", "8d", 0.2698, 0.485, 0.0192]]}}, "values": {"formation_energy_eV_per_atom": -1.81, "energy_above_hull_meV_per_atom": 0, "band_gap_eV": 1.95, "gap_is_direct": false, "least_direct_gap_eV": 2.02, "density_g_per_cm3": 5.74, "volume_Å3_per_atom": 10.33, "magnetic_order": "antiferromagnetic", "kind_of_order_is_decided_in_this_method": true, "net_moment_μB_per_formula_unit": 0.0, "dimensions_of_bonding": 3, "is_polar": false, "nearest_neighbours_Å": {"Mn–O": 1.88, "Zn–O": 1.96}, "neighbours": {"Zn1": "6 O (2 at 2.04, 2 at 2.09 and 2 at 2.13 Å) [ZnO₆ octahedron, angles 79 to 104°]", "Zn2": "4 O (2 at 1.96 and 2 at 1.98 Å) [ZnO₄ tetrahedron, angles 106 to 112°]", "Mn": "6 O (2 at 1.88, 2 at 1.91 and 2 at 1.94 Å) [MnO₆ octahedron, angles 81 to 95°]", "O1": "1 Mn at 1.88 Å and 3 Zn (1 at 1.96, 1 at 2.04 and 1 at 2.09 Å)", "O2": "2 Mn at 1.91 and 1.94 Å and 2 Zn at 1.98 and 2.13 Å"}, "shortest_distances_of_other_pairs_Å": {"Zn–Zn": 2.91, "Mn–Mn": 2.92, "Zn–Mn": 2.96}, "lowest_mixture_of_other_formulas": [{"formula": "Zn2Mn3O8", "space_group": "Pmn2_1", "share_of_atoms": 0.619, "formation_energy_eV_per_atom": -1.84, "structure_is_by_analogy": true}, {"formula": "ZnO", "space_group": "P6_3mc", "share_of_atoms": 0.381, "formation_energy_eV_per_atom": -1.71, "structure_is_from": "the Materials Project"}], "energy_above_that_mixture_meV_per_atom": -19}, "notes_on_the_results": {"notes": ["Through its 6 O, Zn1 shares edges with 2 Zn and 4 Mn, and corners with 6 Zn (Zn–O–Zn 116 to 119°). Through its 4 O, Zn2 shares corners with 6 Zn (Zn–O–Zn 116 to 119°) and 6 Mn. Through its 6 O, Mn shares edges with 4 Zn and 2 Mn, and corners with 6 Zn.", "Another structure of this formula, one built by analogy in space group Imma, lies 28 meV per atom above the crystal.", "The relaxed crystal is itself among the listed phases, one built by analogy with a form of Zn₂TiO₄.", "Occupations of the d shells' natural orbitals, out of 1 for each spin, with U = 1.7 eV on Mn: Mn, majority 0.99 × 3, 0.50, 0.49 and minority 0.32 × 2, 0.12 × 3."]}, "run_times": {"relaxation_and_ground_state": ["The learned potential PET-OMat, first guess at the structure, which DFT may not use (28 atoms): 9 s on 4 vCPUs (Intel Xeon).", "r²SCAN+U single point, 4 runs (28 atoms, spin-polarised): from 24 s (32 k-points, light settings) to 32 s (36 k-points, light settings) on 4 vCPUs (AMD EPYC), summing to 1.8 min.", "r²SCAN+U single point, 10 runs (spin-polarised): from 12 s (56 atoms, 16 k-points, light settings) to 57 s (56 atoms, 96 k-points) on 16 vCPUs (AMD EPYC), summing to 3.5 min.", "r²SCAN+U relaxation (28 atoms, 36 k-points, spin-polarised, 6 steps): 20 s on 16 vCPUs (AMD EPYC).", "r²SCAN+U single point (28 atoms, 36 k-points, light settings): 36 s on 4 vCPUs (AMD EPYC).", "r²SCAN+U single point with band energies, 2 runs (56 atoms, 96 k-points, spin-polarised): 1.8 min (bands at 41 k-points) and 1.8 min (bands at 54 k-points) on 16 vCPUs (AMD EPYC).", "Together these used 2.1 vCPU-hours."]}}